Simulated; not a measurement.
{"formula": "CaTiO3", "space_group": "I4/mcm", "property": "effective masses", "method": {"name": "r²SCAN without spin–orbit coupling or phonons, as the bare bands' conductivity masses, averaged over each edge's carriers at 300 K", "program": "The DFT code and BoltzTraP2 26.3.1", "known_error": "In our tests against HSE06 with spin–orbit coupling, r²SCAN's mean masses were 8% off for the electrons of 12 semiconductors and 13% off for the holes of nine, which were mostly too light."}, "notes": ["A carrier's mass is the harmonic mean over directions.", "The distance to the next band is the least at one k-point, among the states within 0.1 eV of the edge.", "Coordinates of k are in the reciprocal axes of the conventional cell.", "The remaining notes are on the crystal's structure and ground state.", "The gap in r²SCAN is typically 20 to 30% too narrow, by our tests."], "values": {"electron_mass_mₑ": 0.86, "electron_masses_by_direction_mₑ": {"in the ab plane": 1.2, "along c": 0.56}, "electron_density_of_states_mass_mₑ": 4.8, "effective_density_of_conduction_states_at_300_K_per_cm3": 2.6e+20, "conduction_bottom_at": "Γ", "distance_to_the_next_conduction_band_eV": 0.0, "hole_mass_mₑ": 2.1, "hole_masses_by_direction_mₑ": {"in the ab plane": 3.2, "along c": 1.3}, "hole_density_of_states_mass_mₑ": 7.6, "effective_density_of_valence_states_at_300_K_per_cm3": 5.3e+20, "valence_top_at": "near k = (0.25, 0.25, 0)", "distance_to_the_next_valence_band_eV": 0.0}, "structure": {"cell": {"a": 5.362, "c": 7.778}, "sites": [["Ca", "4b", 0, 0.5, 0.25], ["Ti", "4c", 0, 0, 0], ["O", "4a", 0, 0, 0.25], ["O", "8h", 0.1914, 0.6914, 0]], "relaxed_in": "r²SCAN", "starting_structure": "a calculated one from the Materials Project"}, "ground_state": {"method": "r²SCAN", "program": "dft", "energy_above_hull_meV_per_atom": 18, "magnetic_order": "none"}, "notes_on_the_results": {"notes": ["The conduction band comes within 0.02 eV of its bottom at a point near k = (0.25, 0.25, 0) too.", "Two bands meet at the conduction bottom.", "The remaining notes are on the crystal's structure and ground state.", "The crystal lies 18 meV per atom above another structure of this formula, a measured one (COD 1567488) in space group Pnma."]}, "run_times": {"this_property": ["r²SCAN single point with band energies, 3 runs (10 atoms, 75 k-points): from 3 s (bands at 2 k-points) to 7 s (bands at 86 k-points) on 4 vCPUs, summing to 17 s.", "r²SCAN single point with band energies, 4 runs (10 atoms, 75 k-points): from 4 s (bands at 267 k-points) to 6 s (bands at 320 k-points) on 16 vCPUs (AMD EPYC), summing to 20 s.", "BoltzTraP2, band interpolation and Boltzmann transport (10 atoms, 8 bands, 634 irreducible k-points): 45 s on 4 vCPUs (Intel Xeon).", "Together these used 9.5 vCPU-minutes."]}}